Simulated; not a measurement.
{"title": "The residual resistivity of WSi2 (C11b) with vacancies on sites of Si, 12.2 for each 100 of all its sites, which is 18% of its Si sites", "composition, at.%": {"W": 38.0, "Si": 62.0}, "the perfect crystal": "WSi2 (C11b), I4/mmm (139)", "series": ["The residual resistivity of WSi2 (C11b) with vacancies on sites of Si", "The residual resistivity of WSi2 (C11b) with defects, about 12 for each 100 of all the crystal's sites", "The residual resistivity of silicides with vacancies on sites of Si, about 12 for each 100 of all the crystal's sites"], "method": "The Kubo–Greenwood formula, summed by our own script on the levels and velocities of plane-wave PAW DFT in VASP 6.6.1, in r²SCAN, PBEsol and LDA, all on structures that PBEsol relaxed at 400 eV on 2×2×2 k-points. Each method has one self-consistent run on each cell, on 8 other inequivalent k-points, at 400 eV, with a Gaussian smearing of 0.1 eV and the PBE PAW datasets Si and W. The runs have no spin, and no moments were tried. A periodic cell conducts perfectly by itself, so each one's conductivity, as a mean over directions, was summed with an added scattering rate η of 0.1 to 0.5 eV (a Lorentzian's half width), and fitted to 1/(ρ + aη) + cη. The result is the cells' mean ρ, and the extrapolation is our own. The atoms are at rest, so it leaves out phonons, as well as grain boundaries, surfaces, spin–orbit coupling and localisation beyond the cell.", "structures found by": "Three supercells of different shapes each had 63 W and 126 Si sites. In each, 23 random Si atoms were taken out. Each cell was shaken and relaxed on the learned potential PET-MAD, and PBEsol then relaxed its atoms and its cell. The disorder is frozen in, and wasn't annealed. We didn't calculate whether the crystal would hold so much, or would hold it in this form, so a real film may instead have other defects, clusters or a second phase.", "our tests": "We compared about 680 of our results with about 3 defects for each 100 sites, in PBEsol, with the dilute limit by another method and program, which they needn't match exactly. In hosts with ample carriers, about 530 defects with no spin gave a median of 0.99 times that limit, with four fifths between 0.78 and 1.22 times, and all between 0.3 and 2.5. Another 70 weak scatterers, whose limit is under 5 µΩ·cm, gave 0.8 to 2.3 times, and 34 that were run with spin 0.2 to 1.9. In semimetals and other hosts with few carriers, 46 gave 0.1 to 3.3 times. That leaves out the cases that we call unresolved and ten whose guests lay in another place, and no larger amount was compared. The functionals share these errors, so their spread is no bound on them.", "lab check": "This method narrowly passed its lab check on crystals. r²SCAN (or PBEsol, for three with moments) was off by a factor of 1.32 on average, where our limit for passing is 1.35, against the measured residual resistivities of 21 crystals with 2 to 26% of vacancies or solutes. It gave 0.6 to 1.3 times the measured value, but 3.5 times for one nitride whose perfect crystal is unstable. It put in the right order all ten pairs that differ only in amount, and whose measured values differ by over 20%. None had interstitials or exchanged atoms, and none was of NiAl, TiN, Ru, Mo, Rh or Ir.", "doubts": ["Some of these results are doubtful; see the notes after them."], "results": {"r²SCAN": {"the residual resistivity, in µΩ·cm": 193, "the same from each cell alone, µΩ·cm": [189, 203, 186], "the same from η of 0.2 to 0.6 eV, µΩ·cm": 196, "the same for the perfect crystal, which should give zero, µΩ·cm": 1.3, "states at the Fermi level, per eV and atom": 0.43, "the perfect crystal's states there": 0.069}, "PBEsol": {"the residual resistivity, in µΩ·cm": 185, "the same from each cell alone, µΩ·cm": [185, 192, 178], "the same from η of 0.2 to 0.6 eV, µΩ·cm": 187, "the same for the perfect crystal, which should give zero, µΩ·cm": 1.2, "states at the Fermi level, per eV and atom": 0.46, "the perfect crystal's states there": 0.073}, "LDA": {"the residual resistivity, in µΩ·cm": 184, "the same from each cell alone, µΩ·cm": [185, 190, 176], "the same from η of 0.2 to 0.6 eV, µΩ·cm": 186, "the same for the perfect crystal, which should give zero, µΩ·cm": 1.2, "states at the Fermi level, per eV and atom": 0.46, "the perfect crystal's states there": 0.074}}, "the methods' range, as % of their mean": 5, "the resistivity over the number of defects for each 100 of all the sites, µΩ·cm": {"r²SCAN": 16, "PBEsol": 15, "LDA": 15}, "each element's rough share of the states at the Fermi level within the atoms' spheres, in r²SCAN, %": {"W": 88, "Si": 12}, "the relaxed cells, in PBEsol": {"density, g/cm³": 9.91, "the perfect crystal's density, g/cm³": 9.95, "swelling over the perfect crystal with as many sites, % by volume (unsure by 0.5 points or more)": -3.9, "the largest principal strain of any cell against the perfect crystal, at equal volumes, % (unsure by up to 2 points)": 4.2, "rms move of the atoms from their sites, Å": 0.16, "shortest and typical distance from an atom of the first element to the nearest of the second, Å": {"W–W": [2.52, 3.05], "W–Si": [2.47, 2.53], "Si–Si": [2.44, 2.54]}}, "the first cell": {"vectors, Å": [[-10.964, 4.659, 3.934], [6.279, 9.287, 7.951], [1.527, 7.782, -11.943]], "atoms, Å": [["Si", 1.5, 7.71, -6.79], ["Si", -1.61, 10.9, -9.25], ["Si", -0.02, 6.17, -5.36], ["Si", -0.09, 6.07, -2.66], ["Si", 1.6, 10.83, -9.27], ["Si", 1.47, 10.85, -6.65], ["Si", 1.5, 4.68, -1.26], ["Si", -6.33, 12.45, -5.33], ["Si", -6.29, 12.4, -2.7], ["Si", -6.26, 6.18, 2.66], ["Si", -6.35, 6.3, 5.32], ["Si", -4.59, 7.85, -1.41], ["Si", -4.69, 7.77, 1.33], ["Si", -3.14, 9.3, -5.29], ["Si", -3.13, 12.39, -5.39], ["Si", -3.15, 12.41, -2.72], ["Si", -3.09, 6.2, 2.62], ["Si", -3.14, 6.2, 5.27], ["Si", -1.65, 7.79, -1.4], ["Si", -1.51, 7.77, 1.31], ["Si", -0.07, 9.31, -5.37], ["Si", -0.08, 9.28, -2.69], ["Si", -0.12, 12.4, -5.38], ["Si", 0.02, 12.49, -2.7], ["Si", 0.02, 6.16, 2.52], ["Si", -0.02, 6.29, 5.31], ["Si", 1.51, 7.73, -1.27], ["Si", 3.08, 9.29, -5.35], ["Si", 3.09, 9.37, -2.7], ["Si", 3.09, 12.41, -5.29], ["Si", 3.07, 6.28, 2.65], ["Si", 3.11, 6.25, 5.34], ["Si", -7.88, 10.82, -1.38], ["Si", -7.89, 10.86, 1.29], ["Si", -6.3, 15.55, -2.8], ["Si", -6.29, 9.36, 2.63], ["Si", -6.41, 9.3, 5.31], ["Si", -4.59, 10.78, -1.42], ["Si", -4.7, 10.91, 1.28], ["Si", -4.76, 7.83, 6.6], ["Si", -3.18, 15.58, -2.7], ["Si", -3.1, 9.39, 2.62], ["Si", -3.08, 9.41, 5.26], ["Si", -1.62, 10.81, -1.4], ["Si", -1.46, 11.04, 1.29], ["Si", -1.51, 7.86, 6.58], ["Si", 0.06, 15.53, -2.67], ["Si", 0.01, 9.37, 2.68], ["Si", 1.52, 10.93, -1.45], ["Si", 1.54, 10.73, 1.34], ["Si", 1.5, 7.88, 6.61], ["Si", 3.08, 9.35, 5.3], ["Si", 4.64, 11.08, -1.49], ["Si", 6.21, 15.53, -5.27], ["Si", 6.12, 15.51, -2.57], ["Si", -6.31, 12.42, 2.56], ["Si", -6.39, 12.64, 5.31], ["Si", -4.74, 14.0, -1.41], ["Si", -4.7, 14.07, 1.22], ["Si", -4.8, 17.14, -1.27], ["Si", -4.75, 11.01, 6.57], ["Si", -4.71, 10.91, 9.28], ["Si", -3.14, 12.52, 2.56], ["Si", -3.22, 12.67, 5.35], ["Si", -1.56, 14.01, -1.34], ["Si", -1.56, 17.09, -1.39], ["Si", -1.63, 17.06, 1.26], ["Si", -1.55, 10.94, 6.59], ["Si", -1.47, 10.95, 9.33], ["Si", 0.01, 12.41, 5.27], ["Si", 1.46, 13.93, 1.3], ["Si", 1.71, 17.02, -1.33], ["Si", 1.62, 17.02, 1.28], ["Si", 1.64, 10.91, 6.62], ["Si", 1.65, 10.92, 9.31], ["Si", 3.06, 12.23, 2.63], ["Si", 3.2, 12.38, 5.28], ["Si", 4.8, 13.65, -1.44], ["Si", 4.75, 13.73, 1.35], ["Si", -1.58, 7.72, -6.73], ["Si", 4.82, 10.96, 6.59], ["Si", -0.04, 9.33, -10.54], ["Si", 6.34, 12.18, 2.71], ["Si", -4.68, 13.97, 9.31], ["Si", -3.03, 15.48, 2.49], ["Si", -3.04, 15.22, 5.35], ["Si", -1.53, 20.16, -1.31], ["Si", -7.93, 10.87, -6.57], ["Si", -7.64, 4.55, 1.37], ["Si", -0.02, 15.44, 2.58], ["Si", -0.04, 15.42, 5.32], ["Si", -4.67, 10.85, -6.74], ["Si", -4.69, 4.67, -1.34], ["Si", -4.68, 4.6, 1.35], ["Si", 3.16, 15.42, 2.57], ["Si", -3.11, 6.17, -2.69], ["Si", -9.41, 9.26, -2.75], ["Si", -9.44, 6.22, 2.59], ["Si", -7.82, 14.05, -6.61], ["Si", -7.84, 7.66, -1.34], ["Si", -7.9, 7.72, 1.3], ["Si", -6.32, 9.27, -5.36], ["Si", -6.23, 9.27, -2.7], ["W", 6.27, 9.3, 7.91], ["W", -2.95, 3.22, -0.03], ["W", -1.56, 4.54, -4.09], ["W", -0.1, 6.05, -7.97], ["W", 0.01, 3.15, 0.12], ["W", -9.44, 9.26, -0.07], ["W", -6.34, 12.45, -7.95], ["W", -6.2, 6.24, 0.01], ["W", -4.73, 7.68, -4.04], ["W", -3.06, 9.31, -7.95], ["W", -4.7, 4.69, 3.96], ["W", -3.13, 6.2, 0.0], ["W", -1.57, 7.7, -4.04], ["W", -0.08, 9.35, -7.98], ["W", 0.02, 12.46, -7.95], ["W", -0.5, 5.78, -0.04], ["W", 1.5, 7.72, -3.98], ["W", 3.09, 9.31, -7.92], ["W", 3.05, 12.49, -7.87], ["W", 3.11, 6.25, -0.02], ["W", -7.8, 10.81, -3.98], ["W", -7.87, 7.77, 3.85], ["W", -6.28, 9.3, -0.03], ["W", -4.73, 10.87, -4.06], ["W", -4.68, 7.82, 3.96], ["W", -3.11, 9.33, 0.07], ["W", -1.59, 10.87, -3.97], ["W", -1.57, 7.77, 3.92], ["W", -0.01, 9.31, -0.06], ["W", 1.49, 10.85, -4.05], ["W", 1.54, 7.79, 4.04], ["W", 3.17, 9.47, -0.18], ["W", 4.64, 10.84, -4.07], ["W", 4.65, 7.86, 4.03], ["W", -6.28, 12.4, -0.06], ["W", -4.7, 13.96, -4.02], ["W", -6.27, 9.42, 7.95], ["W", -4.72, 10.96, 3.96], ["W", -3.16, 12.45, -0.09], ["W", -1.6, 14.05, -4.03], ["W", -3.12, 9.38, 7.93], ["W", -1.58, 11.01, 3.94], ["W", 0.06, 12.47, -0.16], ["W", 1.54, 14.0, -4.09], ["W", 1.59, 17.15, -3.92], ["W", 1.54, 10.81, 4.02], ["W", 3.02, 12.39, 0.07], ["W", 4.5, 14.14, -4.0], ["W", 3.2, 9.38, 7.88], ["W", 4.75, 10.75, 4.02], ["W", -4.62, 16.83, 4.08], ["W", -4.81, 14.11, 3.78], ["W", -3.17, 15.58, -0.12], ["W", -3.13, 12.47, 7.97], ["W", -1.52, 13.93, 3.87], ["W", 0.0, 15.52, -0.05], ["W", 0.08, 12.39, 7.88], ["W", 1.59, 13.93, 3.96], ["W", 3.21, 15.29, 0.01], ["W", -3.17, 18.67, -0.08], ["W", -3.03, 15.23, 7.92], ["W", -1.59, 16.97, 3.97], ["W", 0.0, 18.56, -0.01]]}, "notes_on_the_results": {"doubts": ["The perfect crystal has few or slow carriers, which so few k-points sample poorly, so with few or weak defects the value may be off severalfold.", "A cell changed its shape by 4%, which a film's surroundings might not allow."]}, "run_times": ["relaxations with the learned potential PET-MAD, and not DFT, 4 runs (166 to 189 atoms): 35 to 44 s each on 4 vCPUs (AMD EPYC).", "PBEsol relaxation, in VASP, 6 runs (166 to 189 atoms): 219 to 1,796 s each on 32 vCPUs (AMD EPYC, Intel Xeon).", "r²SCAN single point with optical matrix elements, in VASP, 6 runs (166 to 189 atoms): 702 to 1,454 s each on 32 vCPUs (AMD EPYC, Intel Xeon).", "PBEsol single point with optical matrix elements, in VASP, 6 runs (166 to 189 atoms): 388 to 927 s each on 32 vCPUs (AMD EPYC, Intel Xeon).", "LDA single point with optical matrix elements, in VASP, 6 runs (166 to 189 atoms): 657 to 1,592 s each on 32 vCPUs (AMD EPYC)."]}